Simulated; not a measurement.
{"formula": "Ag2BeGeO4", "space_group": "I-4", "property": "Seebeck coefficient against doping and temperature", "of": {"carriers": "holes"}, "method": {"name": "Boltzmann equation at a constant relaxation time, on HSE06's bands with spin–orbit coupling, as our own script fitted them to its levels and r²SCAN's", "program": "The DFT code and BoltzTraP2 26.3.1"}, "notes": ["BoltzTraP2 interpolated the bands from 231 k-points that symmetry leaves distinct, and misses further points near the edges by about 1 meV.", "Each mass is that of one parabolic band with as many holes and the same conductivity or Seebeck coefficient.", "The values without an axis are for grains of all orientations side by side.", "While one sign of carrier conducts, the coefficient depends on how the relaxation time changes with energy, and not on its length. The second set of values has scattering in proportion to the density of states, which in doped crystals missed measurements by more, nearly always falling short, and sometimes had the wrong sign.", "Doping only moves the Fermi level in the static crystal's bands, which is crude at 10²¹ per cm³. Phonon drag and polarons are left out, and whether the crystal can be so doped or so heated isn't calculated.", "The remaining notes are on the crystal's structure and ground state.", "r²SCAN puts Cu's and Ag's filled d levels too high, so such a compound's gap is typically 0.8 to 1.5 eV too narrow, and can close."], "caution": "Some of these results are doubtful; see the notes after them.", "values": {"net_doping_per_cm3": [1e+18, 1e+19, 1e+20, 1e+21], "seebeck_coefficient_microvolt_per_K": {"300 K": [779, 581, 383, 188], "600 K": [844, 646, 448, 250], "900 K": [876, 678, 480, 281]}, "seebeck_coefficient_with_scattering_by_density_of_states_microvolt_per_K": {"300 K": [745, 547, 349, 157], "600 K": [812, 613, 415, 218], "900 K": [851, 653, 454, 257]}, "seebeck_coefficient_by_axis_microvolt_per_K": {"a": {"300 K": [778, 580, 381, 186], "600 K": [842, 643, 445, 248], "900 K": [874, 676, 477, 279]}, "c": {"300 K": [820, 622, 424, 232], "600 K": [892, 693, 495, 296], "900 K": [912, 713, 515, 315]}}, "conductivity_over_relaxation_time_1e18_per_ohm_m_s": {"300 K": [0.0082, 0.082, 0.82, 7.9], "600 K": [0.0064, 0.064, 0.64, 6.2], "900 K": [0.0051, 0.051, 0.51, 4.9]}, "conductivity_over_relaxation_time_by_axis_1e18_per_ohm_m_s": {"a": {"300 K": [0.012, 0.12, 1.2, 11], "600 K": [0.0091, 0.091, 0.91, 8.7], "900 K": [0.0071, 0.071, 0.71, 6.9]}, "c": {"300 K": [0.00093, 0.0093, 0.094, 0.98], "600 K": [0.0011, 0.011, 0.11, 1.1], "900 K": [0.001, 0.01, 0.1, 1.0]}}, "fermi_level_below_the_valence_band_top_eV": {"300 K": [-0.18, -0.12, -0.06, 0.01], "600 K": [-0.41, -0.29, -0.17, -0.04], "900 K": [-0.65, -0.48, -0.3, -0.11]}, "conductivity_mass_in_electron_masses": {"300 K": [3.4, 3.4, 3.4, 3.6], "600 K": [4.4, 4.4, 4.4, 4.6], "900 K": [5.5, 5.5, 5.6, 5.7]}, "seebeck_mass_in_electron_masses": {"300 K": [9.2, 9.2, 9.1, 8.6], "600 K": [7.6, 7.6, 7.6, 7.3], "900 K": [6.5, 6.5, 6.5, 6.3]}, "highest_power_factor_over_relaxation_time_1e10_W_per_m_K2_s": {"300 K": 28, "600 K": 39, "900 K": 39}, "doping_at_that_power_factor_per_cm3": {"300 K": 1e+21, "600 K": 1e+21, "900 K": 1e+21}, "seebeck_coefficient_at_that_power_factor_microvolt_per_K": {"300 K": 188, "600 K": 250, "900 K": 281}, "gap_of_these_bands_eV": 2.16}, "structure": {"cell": {"a": 4.955, "c": 7.67}, "sites": [["Ag", "2a", 0, 0, 0], ["Ag", "2c", 0, 0.5, 0.25], ["Be", "2b", 0, 0, 0.5], ["Ge", "2d", 0, 0.5, 0.75], ["O", "8g", 0.134, 0.2408, 0.6194]], "relaxed_in": "r²SCAN", "starting_structure": "a calculated one from the Alexandria database"}, "ground_state": {"method": "r²SCAN", "program": "dft", "energy_above_hull_meV_per_atom": 19, "magnetic_order": "none"}, "notes_on_the_results": {"notes": ["The bands are r²SCAN's, corrected by a fit to HSE06's own levels at 50 k-points. Near the edges the fit misses a point that is left out of it by about 2 meV, on average.", "The bands have a gap of 2.16 eV, against a gap of 1.00 eV in r²SCAN with spin–orbit coupling.", "Within 0.3 eV of their top, the valence bands have maxima at the zone-boundary point k = (0.5, 0, 0.5) (2 valleys, with one spin), at the zone-boundary point k = (0.5, 0, 0.5) (4 valleys, with one spin, 0.01 eV lower), at a point near k = (0.1, 0.55, 0.01) (4 valleys, with one spin, 0.15 eV lower) and at the zone-boundary point k = (0.5, 0, 0.5) (4 valleys, with one spin, 0.18 eV lower). Here k is in the reciprocal axes of the conventional cell. Valleys with a barrier of under 15 meV between them count as one. Where the coupling parts the spins, a valley that is named for a point may lie beside it.", "The highest power factor is sought among the dopings of 10¹⁷ to 10²¹ per cm³ that give the coefficient the carriers' own sign, and leave the Fermi level within 0.5 eV of the gap. At 300, 600 and 900 K it is still rising at one of those limits."], "on_the_method": {"known_error": "In our only tests with gaps over 1 eV in r²SCAN, on three oxides and TiCoSb, whose gaps reach 2.2 eV, it fell short of all 14 measured coefficients, typically by a third."}}, "run_times": {"this_property": ["r²SCAN+SOC single point with band energies, 2 runs (8 atoms, 5×5×5 k-mesh): 15 s (bands at 67 k-points) and 18 s (bands at 173 k-points) on 16 vCPUs (AMD EPYC).", "r²SCAN+SOC single point with band energies, 3 runs (8 atoms, 5×5×5 k-mesh): from 17 s (bands at 14 k-points) to 24 s (bands at 21 k-points) on 4 vCPUs (AMD EPYC), summing to 59 s.", "Gaussian-process model of a hybrid's correction to the bands, 3 runs: 1 to 2 s each on 4 vCPUs (AMD EPYC), summing to 5 s.", "HSE06+SOC single point with band energies, 2 runs (8 atoms, 4×4×4 k-mesh, light settings): 1.7 min (bands at 20 k-points) and 1.9 min (bands at 16 k-points) on 16 vCPUs (AMD EPYC).", "BoltzTraP2, band interpolation and Boltzmann transport (8 atoms, 12 bands, 231 irreducible k-points): 8 s on 4 vCPUs (AMD EPYC).", "BoltzTraP2, band interpolation and search for valleys (8 atoms, 12 bands, 231 irreducible k-points): 3 s on 4 vCPUs (AMD EPYC).", "Together these used 72 vCPU-minutes."]}}